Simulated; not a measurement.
{"series": "A free film of non-polar orthorhombic (Pbcn) HfO2 with (111) faces, 5 layers of cations thick, at its crystal's own lattice, with n × (H2O taken up) on each face of the cell", "what_changes": "the number n", "about": "These values are gathered from the members' own records, and the series may have further members that aren't given here. A pair of members is compared in the methods that have both. The methods disagree on it if two put it in opposite orders, each by more than any stated margin, and it's otherwise too close to tell if one is within that margin. Signs are counted likewise. A percentage is null where the mean size is within the margin. Agreement between methods doesn't show that they're right.", "quantities": [{"quantity": "the mean surface energy of its two faces, against free H2O at 0 K, in J/m²", "methods_and_checks": ["Single points, in VASP unless another code is named, on r²SCAN+rVV10 structures that the learned potential PET-MAD searched, at 0 K with static nuclei. One-shot HSE06 is HSE06's energy and levels on r²SCAN+rVV10's orbitals, without self-consistency. r²SCAN+rVV10's adsorption energies of water, with no vibrations, against 10 heats measured on oxides' powders: 39% off on average (our mark is 25%), and 10 are too large in size; the changes between them are 59% off (mark 50%), and 26 of 33 go the right way. This missed our marks. r²SCAN+rVV10's adsorption energies of water and ammonia, with no vibrations, against 6 from thermal desorption off single faces of TiO2 and MgO: 24% off on average (our mark is 25%), and 5 are too large in size; the changes between them are 40% off (mark 50%), and 6 of 6 go the right way. This met our marks. r²SCAN+rVV10's surface energies with water, against 7 measured on powders: 62% off on average (our mark is 25%), and 0 are too large in size; the changes between them are 92% off (mark 50%), and 13 of 17 go the right way. This missed our marks. A search with twice the effort, from another seed, found a lower form, by over 0.02 J/m², in 3 of 34 films with an ending or moved ions that keep their phase. The largest gain was 0.09 J/m², or 8% of their mean surface energy. The records give the forms so found, but a film with no such start may have missed as much."], "members": [{"member": "n = 2", "note": "A film that we count as having left this phase is 0.17 J/m² lower in r²SCAN+rVV10. Any faces with which it leaves its phase are passed over, so its faces needn't be those that it has at other thicknesses. The bare film that its change counts from is only metastable, 0.27 J/m² over one that has left the phase, in r²SCAN+rVV10.", "r²SCAN+rVV10": 0.366, "r²SCAN": 0.246, "PBEsol": 0.153, "LDA": 0.079, "one-shot HSE06": 0.246}, {"member": "n = 4", "note": "The bare film that its change counts from is only metastable, 0.27 J/m² over one that has left the phase, in r²SCAN+rVV10. Some of its molecules are on no cation, and its levels depend on how those are turned, so they aren't compared.", "r²SCAN+rVV10": -0.304, "r²SCAN": -0.336, "PBEsol": -0.418, "LDA": -0.717, "one-shot HSE06": -0.238}], "agreement": {"margin": 0.02, "all methods": {"on_each_member's_sign": {"agree": 2, "disagree": 0}, "on_each_pair's_order": {"agree": 1, "disagree": 0}}, "r²SCAN against r²SCAN+rVV10": {"on_each_member's_sign": {"agree": 2, "disagree": 0}, "on_each_pair's_order": {"agree": 1, "disagree": 0}, "mean_difference": -0.076, "mean_absolute_difference_as_percent_of_the_mean_size": 22.7, "mean_absolute_difference_in_changes_between_members_as_percent_of_their_mean_size": 13.1}, "PBEsol against r²SCAN+rVV10": {"on_each_member's_sign": {"agree": 2, "disagree": 0}, "on_each_pair's_order": {"agree": 1, "disagree": 0}, "mean_difference": -0.163, "mean_absolute_difference_as_percent_of_the_mean_size": 48.8, "mean_absolute_difference_in_changes_between_members_as_percent_of_their_mean_size": 14.8}, "LDA against r²SCAN+rVV10": {"on_each_member's_sign": {"agree": 2, "disagree": 0}, "on_each_pair's_order": {"agree": 1, "disagree": 0}, "mean_difference": -0.35, "mean_absolute_difference_as_percent_of_the_mean_size": 104.5, "mean_absolute_difference_in_changes_between_members_as_percent_of_their_mean_size": 18.8}, "one-shot HSE06 against r²SCAN+rVV10": {"on_each_member's_sign": {"agree": 2, "disagree": 0}, "on_each_pair's_order": {"agree": 1, "disagree": 0}, "mean_difference": -0.027, "mean_absolute_difference_as_percent_of_the_mean_size": 27.8, "mean_absolute_difference_in_changes_between_members_as_percent_of_their_mean_size": 27.8}}}, {"quantity": "the film's energy over the compound's usual crystal, against free H2O at 0 K, in meV per cation", "methods_and_checks": ["Single points, in VASP unless another code is named, on r²SCAN+rVV10 structures that the learned potential PET-MAD searched, at 0 K with static nuclei. One-shot HSE06 is HSE06's energy and levels on r²SCAN+rVV10's orbitals, without self-consistency. r²SCAN+rVV10's adsorption energies of water, with no vibrations, against 10 heats measured on oxides' powders: 39% off on average (our mark is 25%), and 10 are too large in size; the changes between them are 59% off (mark 50%), and 26 of 33 go the right way. This missed our marks. r²SCAN+rVV10's adsorption energies of water and ammonia, with no vibrations, against 6 from thermal desorption off single faces of TiO2 and MgO: 24% off on average (our mark is 25%), and 5 are too large in size; the changes between them are 40% off (mark 50%), and 6 of 6 go the right way. This met our marks. r²SCAN+rVV10's surface energies with water, against 7 measured on powders: 62% off on average (our mark is 25%), and 0 are too large in size; the changes between them are 92% off (mark 50%), and 13 of 17 go the right way. This missed our marks. A search with twice the effort, from another seed, found a lower form, by over 0.02 J/m², in 3 of 34 films with an ending or moved ions that keep their phase. The largest gain was 0.09 J/m², or 8% of their mean surface energy. The records give the forms so found, but a film with no such start may have missed as much."], "members": [{"member": "n = 2", "note": "A film that we count as having left this phase is 0.17 J/m² lower in r²SCAN+rVV10. Any faces with which it leaves its phase are passed over, so its faces needn't be those that it has at other thicknesses. The bare film that its change counts from is only metastable, 0.27 J/m² over one that has left the phase, in r²SCAN+rVV10.", "r²SCAN+rVV10": 230.2, "r²SCAN": 166.7, "PBEsol": 179.0, "LDA": 208.5, "one-shot HSE06": 139.3}, {"member": "n = 4", "note": "The bare film that its change counts from is only metastable, 0.27 J/m² over one that has left the phase, in r²SCAN+rVV10. Some of its molecules are on no cation, and its levels depend on how those are turned, so they aren't compared.", "r²SCAN+rVV10": 29.0, "r²SCAN": -8.2, "PBEsol": 7.6, "LDA": -30.4, "one-shot HSE06": -6.0}], "agreement": {"margin": 3.0, "all methods": {"on_each_member's_sign": {"agree": 1, "disagree": 1}, "on_each_pair's_order": {"agree": 1, "disagree": 0}}, "r²SCAN against r²SCAN+rVV10": {"on_each_member's_sign": {"agree": 1, "disagree": 1}, "on_each_pair's_order": {"agree": 1, "disagree": 0}, "mean_difference": -50.4, "mean_absolute_difference_as_percent_of_the_mean_size": 38.9, "mean_absolute_difference_in_changes_between_members_as_percent_of_their_mean_size": 13.1}, "PBEsol against r²SCAN+rVV10": {"on_each_member's_sign": {"agree": 2, "disagree": 0}, "on_each_pair's_order": {"agree": 1, "disagree": 0}, "mean_difference": -36.3, "mean_absolute_difference_as_percent_of_the_mean_size": 28.0, "mean_absolute_difference_in_changes_between_members_as_percent_of_their_mean_size": 14.8}, "LDA against r²SCAN+rVV10": {"on_each_member's_sign": {"agree": 1, "disagree": 1}, "on_each_pair's_order": {"agree": 1, "disagree": 0}, "mean_difference": -40.5, "mean_absolute_difference_as_percent_of_the_mean_size": 31.3, "mean_absolute_difference_in_changes_between_members_as_percent_of_their_mean_size": 18.7}, "one-shot HSE06 against r²SCAN+rVV10": {"on_each_member's_sign": {"agree": 1, "disagree": 1}, "on_each_pair's_order": {"agree": 1, "disagree": 0}, "mean_difference": -62.9, "mean_absolute_difference_as_percent_of_the_mean_size": 48.6, "mean_absolute_difference_in_changes_between_members_as_percent_of_their_mean_size": 27.8}}}, {"quantity": "the energy of the change from the bare film, against free H2O at 0 K, in eV for each (H2O taken up)", "methods_and_checks": ["Single points, in VASP unless another code is named, on r²SCAN+rVV10 structures that the learned potential PET-MAD searched, at 0 K with static nuclei. One-shot HSE06 is HSE06's energy and levels on r²SCAN+rVV10's orbitals, without self-consistency. r²SCAN+rVV10's adsorption energies of water, with no vibrations, against 10 heats measured on oxides' powders: 39% off on average (our mark is 25%), and 10 are too large in size; the changes between them are 59% off (mark 50%), and 26 of 33 go the right way. This missed our marks. r²SCAN+rVV10's adsorption energies of water and ammonia, with no vibrations, against 6 from thermal desorption off single faces of TiO2 and MgO: 24% off on average (our mark is 25%), and 5 are too large in size; the changes between them are 40% off (mark 50%), and 6 of 6 go the right way. This met our marks. r²SCAN+rVV10's surface energies with water, against 7 measured on powders: 62% off on average (our mark is 25%), and 0 are too large in size; the changes between them are 92% off (mark 50%), and 13 of 17 go the right way. This missed our marks. A search with twice the effort, from another seed, found a lower form, by over 0.02 J/m², in 3 of 34 films with an ending or moved ions that keep their phase. The largest gain was 0.09 J/m², or 8% of their mean surface energy. The records give the forms so found, but a film with no such start may have missed as much."], "members": [{"member": "n = 2", "note": "A film that we count as having left this phase is 0.17 J/m² lower in r²SCAN+rVV10. Any faces with which it leaves its phase are passed over, so its faces needn't be those that it has at other thicknesses. The bare film that its change counts from is only metastable, 0.27 J/m² over one that has left the phase, in r²SCAN+rVV10.", "r²SCAN+rVV10": -2.014, "r²SCAN": -1.864, "PBEsol": -1.83, "LDA": -2.242, "one-shot HSE06": -1.665}, {"member": "n = 4", "note": "The bare film that its change counts from is only metastable, 0.27 J/m² over one that has left the phase, in r²SCAN+rVV10. Some of its molecules are on no cation, and its levels depend on how those are turned, so they aren't compared.", "r²SCAN+rVV10": -1.51, "r²SCAN": -1.369, "PBEsol": -1.343, "LDA": -1.718, "one-shot HSE06": -1.196}], "agreement": {"margin": 0.03, "all methods": {"on_each_member's_sign": {"agree": 2, "disagree": 0}, "on_each_pair's_order": {"agree": 1, "disagree": 0}}, "r²SCAN against r²SCAN+rVV10": {"on_each_member's_sign": {"agree": 2, "disagree": 0}, "on_each_pair's_order": {"agree": 1, "disagree": 0}, "mean_difference": 0.145, "mean_absolute_difference_as_percent_of_the_mean_size": 8.3, "mean_absolute_difference_in_changes_between_members_as_percent_of_their_mean_size": 1.8}, "PBEsol against r²SCAN+rVV10": {"on_each_member's_sign": {"agree": 2, "disagree": 0}, "on_each_pair's_order": {"agree": 1, "disagree": 0}, "mean_difference": 0.175, "mean_absolute_difference_as_percent_of_the_mean_size": 10.0, "mean_absolute_difference_in_changes_between_members_as_percent_of_their_mean_size": 3.4}, "LDA against r²SCAN+rVV10": {"on_each_member's_sign": {"agree": 2, "disagree": 0}, "on_each_pair's_order": {"agree": 1, "disagree": 0}, "mean_difference": -0.218, "mean_absolute_difference_as_percent_of_the_mean_size": 12.4, "mean_absolute_difference_in_changes_between_members_as_percent_of_their_mean_size": 4.0}, "one-shot HSE06 against r²SCAN+rVV10": {"on_each_member's_sign": {"agree": 2, "disagree": 0}, "on_each_pair's_order": {"agree": 1, "disagree": 0}, "mean_difference": 0.331, "mean_absolute_difference_as_percent_of_the_mean_size": 18.8, "mean_absolute_difference_in_changes_between_members_as_percent_of_their_mean_size": 6.9}}}, {"quantity": "the mean surface stress, in N/m", "methods_and_checks": ["Single points, in VASP unless another code is named, on r²SCAN+rVV10 structures that the learned potential PET-MAD searched, at 0 K with static nuclei. One-shot HSE06 is HSE06's energy and levels on r²SCAN+rVV10's orbitals, without self-consistency. It hasn't been checked against measurements. A search with twice the effort, from another seed, found a lower form, by over 0.02 J/m², in 3 of 34 films with an ending or moved ions that keep their phase. The largest gain was 0.09 J/m², or 8% of their mean surface energy. The records give the forms so found, but a film with no such start may have missed as much."], "members": [{"member": "n = 2", "note": "A film that we count as having left this phase is 0.17 J/m² lower in r²SCAN+rVV10. Any faces with which it leaves its phase are passed over, so its faces needn't be those that it has at other thicknesses. The bare film that its change counts from is only metastable, 0.27 J/m² over one that has left the phase, in r²SCAN+rVV10.", "r²SCAN+rVV10": 1.13}, {"member": "n = 4", "note": "The bare film that its change counts from is only metastable, 0.27 J/m² over one that has left the phase, in r²SCAN+rVV10. Some of its molecules are on no cation, and its levels depend on how those are turned, so they aren't compared.", "r²SCAN+rVV10": 0.12}]}]}